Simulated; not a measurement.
{"formula": "CuFeCl4", "space_group": "P-42c", "property": "altermagnetism and spin splitting", "method": {"name": "r²SCAN+U+rVV10 (U = 2.5 eV on Fe)", "program": "dft", "known_error": "Its classing of a given order agreed with a second analysis for all 137 antiferromagnets in our tests, so it is as sure as the calculated order and structure."}, "notes": ["In the calculated order, spins are opposed in half of the Fe–Fe pairs at 5.25 Å and in half at 6.31 Å. The real crystal's pattern can be another.", "The remaining notes are on the crystal's structure and ground state.", "r²SCAN binds monovalent Cu in halides too weakly against divalent Cu and the metal, by 0.3 to 0.5 eV for each Cu atom in our tests against measurement. So it makes the real CuCl, CuBr and CuI unstable, and halides with less Cu too stable.", "In our tests on five chlorides and bromides, the gap in r²SCAN with a U was up to 1.5 eV too narrow.", "r²SCAN+U+rVV10 can choose the wrong magnetic order, or give one to a crystal that really has none."], "structure": {"cell": {"a": 5.252, "c": 10.205}, "sites": [["Cu", "2e", 0, 0, 0], ["Fe", "2b", 0.5, 0, 0.25], ["Cl", "8n", 0.2504, 0.2573, 0.6257]], "relaxed_in": "r²SCAN+U+rVV10 (U = 2.5 eV on Fe)", "starting_structure": "a calculated one from the Alexandria database"}, "values": {"is_altermagnet": false, "largest_spin_moment_within_a_sphere_μB": 3.83, "best_other_order_less_best_altermagnet_meV_per_magnetic_atom": -1.7}, "ground_state": {"method": "r²SCAN+U+rVV10", "program": "dft", "energy_above_hull_meV_per_atom": 72, "magnetic_order": "antiferromagnetic"}, "notes_on_the_results": {"notes": ["It isn't an altermagnet, since a translation takes one spin's atoms to the other's, which makes the two spins' bands the same at every k-point. Of the orders that were searched, the best altermagnet lies 1.7 meV per Fe higher."]}}